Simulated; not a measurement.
{"formula": "Y2Fe17C3", "space_group": "R-3m", "property": "vacancy", "of": {"defect": "Y vacancy", "charge": 0}, "method": {"name": "r²SCAN supercell, relaxed in a fixed cell", "program": "dft", "known_error": "In 25 pure metals the vacancy's energy was 0.3 eV from the measured one on average and up to 1.1 eV off; no alloy or metallic compound was checked, and of magnetic compounds only two oxides, whose O vacancies were 0.3 and 0.9 eV too high."}, "notes": ["It is in a ferromagnetic supercell of 88 atoms that repeats every 10.9 Å.", "In the compound the chemical potential of Y is at most its element's, and wherever it is lower, the vacancy costs less by as much.", "The remaining notes are on the crystal's structure and ground state.", "r²SCAN puts the magnetic metals Cr, Fe and Co too low in energy beside many of their compounds, so one that has been made can seem unstable, most of all where that element is among its competing phases.", "r²SCAN can give a metal moments that are too large, or that the real one lacks, and can choose the wrong order."], "structure": {"cell": {"a": 8.713, "c": 12.534}, "sites": [["Y", "6c", 0, 0, 0.3419], ["Fe", "6c", 0, 0, 0.0961], ["Fe", "9d", 0.5, 0, 0.5], ["Fe", "18f", 0.2835, 0, 0], ["Fe", "18h", 0.1626, 0.8374, 0.1795], ["C", "9e", 0.5, 0, 0]], "relaxed_in": "r²SCAN", "starting_structure": "a calculated one from the Materials Project"}, "values": {"formation_energy_with_its_atom_put_in_its_element_eV": 5.19, "the_same_with_no_atom_moved_eV": 5.41, "element_as": "hcp Y (space group P6_3/mmc, ferromagnetic in r²SCAN, unlike the real metal; the moments lower that metal by about 40 meV per Y atom)", "change_of_net_moment_muB": -1.0}, "ground_state": {"method": "r²SCAN", "program": "dft", "energy_above_hull_meV_per_atom": 49, "magnetic_order": "ferromagnetic"}, "notes_on_the_results": {"notes": ["Relaxing moves the nearest atoms: 3 C by 0.08 Å inwards.", "A learned potential (PET-OMat) gave DFT its first guess, and found no other low minimum by pushing the atoms around this vacancy."]}, "run_times": {"this_property": ["The learned potential PET-OMat, relaxations of a supercell with a vacancy (87 atoms, 1 defect position): 46 s on 16 vCPUs (AMD EPYC).", "r²SCAN relaxation in a fixed cell, 2 runs (3×3×3 k-mesh, spin-polarised): 2.9 min (87 atoms, 5 steps) and 3.9 min (88 atoms, 4 steps) on 16 vCPUs (Intel Xeon).", "r²SCAN single point, 4 runs (spin-polarised): from 7 s (22 atoms, 108 k-points) to 4.2 min (87 atoms, 175 k-points) on 16 vCPUs, summing to 7.3 min.", "Together these used 4.0 vCPU-hours.", "Its runs, timed or not, include those on the perfect crystal, but not any shared ones behind its element's energy."]}}